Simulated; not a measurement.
{"formula": "MgZn2(AsO4)2", "space_group": "P2_1/c", "property": "point defect", "of": {"defect": "Al on Zn's site"}, "method": {"name": "r²SCAN supercell at one k-point, searched from several starting structures in PBEsol, corrected for its size, and set against HSE06's band edges", "program": "VASP 6.6.1, with our DFT code for the band edges and the permittivity, and pydefect 0.10.1 for the correction"}, "notes": ["Charges from +1 to −1 were calculated, in a supercell of 78 atoms whose images lie 9.9 Å apart. There, at one mean-value k-point, away from Γ, VASP relaxed eleven defect structures with PBEsol, and then, with r²SCAN, the best at each charge that the defect held. A relaxation stops, often at its first step in the second functional, once it is predicted to gain under 4 meV more in the first or 8 meV in the second, and that gain is counted. One that runs out of steps may have up to 50 meV left. The size correction (after Kumagai and Oba) uses a static permittivity of 6.4 to 8.3 by axis.", "The remaining notes are on the crystal's structure and ground state.", "The gap in r²SCAN is typically 20 to 30% too narrow, by our tests."], "caution": "Some of these results are doubtful; see the notes after them.", "values": {"host_band_gap_eV": 4.89, "stable_charges": null, "transition_levels": [{"charges": "+1/0", "above_valence_band_eV": null, "below_conduction_band_eV": null}, {"charges": "0/-1", "above_valence_band_eV": null, "below_conduction_band_eV": null}], "formation_energy_with_fermi_level_at_valence_band_top_eV": {"+1": -2.45, "0": null, "-1": 6.18}, "formation_energy_with_fermi_level_in_mid_gap_eV": 0.0, "growth_for_these_energies": {"favours_the_defect": "most", "chemical_potentials_from_elements_at_0_K_eV": {"Al": -6.09, "Zn": -2.02}, "in_equilibrium_with": ["solid As₂O₃ from the Materials Project", "solid AlAsO₄ from the Materials Project", "solid ZnAl₂O₄ from the Materials Project", "solid Mg₂As₂O₇ from the Materials Project"]}, "unpaired_electrons": {"+1": 0, "0": 1, "-1": 0}}, "structure": {"cell": {"a": 5.296, "b": 8.401, "c": 8.871, "beta": 119.76}, "sites": [["Mg", "2a", 0, 0, 0], ["Zn", "4e", 0.0175, 0.1388, 0.6127], ["As", "4e", 0.3536, 0.6939, 0.3062], ["O", "4e", 0.1762, 0.6278, 0.7436], ["O", "4e", 0.2132, 0.5668, 0.1357], ["O", "4e", 0.2753, 0.6365, 0.4595], ["O", "4e", 0.2847, 0.1982, 0.1155]], "relaxed_in": "r²SCAN", "starting_structure": "a calculated one from the Materials Project"}, "ground_state": {"method": "r²SCAN", "program": "our DFT code", "energy_above_hull_meV_per_atom": 0, "magnetic_order": "none"}, "notes_on_the_results": {"notes": ["Aligned by the mean electrostatic potential, HSE06's valence-band top lies 0.90 eV below r²SCAN's, and its conduction-band bottom 0.44 eV above r²SCAN's, whose gap is 3.55 eV with the supercell's settings. Unless it is said below, a deep level stays put while those edges move, so its depth changes by that edge's shift.", "The charges' crossing (+1/−1) lies 4.32 eV above the valence-band top.", "At a charge of +1, it has 5 O at 1.82 to 1.97 Å, where Zn had 5 O at 1.96 to 2.32 Å. At a charge of −1, it has 5 O at 1.70 to 1.95 Å, where Zn had 5 O at 1.96 to 2.32 Å, and one O atom has moved 0.9 Å off its site. At a charge of 0 the defect has the localised electron. 30% of its orbital is on one As, with 54% in all on three O nearby. The As's 4 bonds to O, of 1.68 to 1.74 Å, lengthen by between 0.06 and 0.21 Å. The As moves 0.23 Å relative to those neighbours.", "The following capture's numbers are only for information, and aren't settled, since the energy of one of its two charges isn't. At a charge of 0 the defect can capture a hole from the valence-band top, which frees 3.77 eV. The atoms then move, by 3.7 amu^½ Å in mass-weighted distance, and give 1.97 eV to phonons, so the emission peaks at 1.81 eV. Of that relaxation, 0.33 eV is the correction for the cell's size, mostly for the ions' polarisation beyond it. The motion and its forces are only those within the cell. By the forces that set off that motion, the phonons' mean energy is 58 meV, and so the Huang–Rhys factor is 34. That makes the band 0.79 eV wide at half its height in the cold, and 0.88 eV at 300 K. The two states' parabolas cross 0.42 eV up, which is the classical barrier to capture without light. Any error in HSE06's gap passes into these energies.", "At a charge of 0 the electron is loosely trapped. In our tests such ones came out up to 1.1 eV deeper than in HSE06, so that charge's energy and levels aren't settled.", "These numbers aren't settled, and are only for information. The charges that came out stable are +1, 0 and −1. With the Fermi level at the valence-band top, the formation energy came out at 1.33 eV at a charge of 0. A localised carrier's energy is from an orbital of the distorted cell without it, and moves with its band edge from r²SCAN to HSE06. Counted from the valence-band top, the runs put the level (+1/0) at 3.77 eV and the level (0/−1) at 4.86 eV.", "O₂ is taken as no richer than at 1000 K and 1 bar, and all else is at 0 K. With the Fermi level less than 2.45 eV above the valence-band top its energy is below zero, so it would form until it had pushed the Fermi level back.", "Only the nearest neighbours are listed, so longer bonds may be left out. HSE06 often makes so wide a gap too narrow, by a few tenths of an eV or, in the widest, by over 2 eV, so levels may lie further from one edge or both than is given, and one just inside the true gap may be missed. The edges' error also passes into the formation energies of charged states, and of those with a shallow or localised carrier."], "on_the_method": {"known_error": "Twenty donors' levels were 0.15 eV from measured ones on average, but the seven deeper than 0.1 eV were 0.4 off and the worst 1.4; formation energies were 0.5 eV off for Schottky and Frenkel pairs, nearly all in halides, and a like calculation of neutral oxygen vacancies was 0.8 eV off."}}, "run_times": {"this_property": ["Our DFT code, r²SCAN single point (26 atoms, 36 k-points): 28 s on 4 vCPUs (Intel Xeon).", "Our DFT code, HSE06 single point with band energies (26 atoms, 20 k-points, bands at 4 k-points): 2.4 min on 16 vCPUs (Intel Xeon).", "Our DFT code, r²SCAN single point with band energies (26 atoms, 60 k-points, bands at 4 k-points): 6 s on 16 vCPUs (AMD EPYC).", "Our DFT code, r²SCAN DFPT Γ-point phonons, permittivity and Born charges with their ground state (26 atoms, 36 k-points, further k-points of its own for the field's response): 1.9 min on 16 vCPUs (Intel Xeon).", "pydefect, finite-size charge corrections, 15 runs: 2 to 3 s each on 4 vCPUs (AMD EPYC), summing to 40 s.", "Its runs, timed or not, include those on the perfect crystal, and any on an element, but not those behind its hull of competing phases."]}}